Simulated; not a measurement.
{"property": "formation energy and charge levels of a defect in a 2D semiconductor or insulator", "host": "monolayer SnSe₂ (1T)", "formula": "SnSe2", "defect": "Se on a site of Sn", "symbol": "Se_Sn", "series": ["Atoms on a site of Sn, in monolayer SnSe₂, with what is put in changing", "Monolayers with Se on the site of a cation, with the host changing"], "method": "Plane-wave PAW DFT in our DFT code, on a free-standing monolayer that repeats only in its plane, with no symmetry and no vibrations. r²SCAN+rVV10 made 70 rough relaxations in a cell of 36 sites at one k-point, from different sites, remade bonds, random moves and net spins, and from the lowest neutral shapes among 120 relaxations in the learned potential PET-MAD and in another. r²SCAN+rVV10 relaxed the lowest few at each charge in the main cell of 108 sites at Γ, and HSE06, which has no dispersion here, relaxed the lowest few of those, and each charge's shape at the next. r²SCAN+rVV10 also tried HSE06's lowest. rev-vdW-DF2 relaxed only r²SCAN+rVV10's lowest, or failing that HSE06's. Each of these three functionals has its own lattice, which is held. Forces were brought under 0.025 eV/Å. The charges from −2 to +2 were tried. The screened hybrid is a single point on HSE06's structure. It is r²SCAN with a share of exact exchange that follows the sheet's calculated screening, from 10% at short range to 100% at long range. Spin–orbit coupling is only in the values that name it, which are single points with any moment along the normal. Each listed charge's lowest state in the main cell was tested by our DFT code's search for lower electronic states. A charged cell is corrected to a lone defect by our own form of the dielectric-slab correction (after Komsa and others, Phys. Rev. X 4, 031044), with r²SCAN+rVV10's static polarisabilities and the far atoms' potentials.", "lab_check_and_known_error": "This kind missed its lab check for levels, sites and ionisation energies, and passed it for the type of doping. The levels were measured by tunnelling in Mo and W dichalcogenides on substrates, while these sheets are free, and are themselves uncertain by 0.1 to 0.35 eV. With spin–orbit shifts added, HSE06's one-electron levels missed 21 measured depths by 0.30 eV on average (14% of the gap, against a mark of 10%), mostly by being shallower, and ordered 87% of clearly different pairs rightly. Its charge transition levels missed 12 by 0.29 eV (15%), the screened hybrid's by 0.27 (14%), and both ordered only 55% rightly. HSE06 had the measured type of doping in 24 of 26 cases, and the site, shape or spin in 10 of 14, some of them measured on thicker crystals, and two hosts' ionisation energies missed by 3% on average. Before doubtful measurements were set aside those were 25 of 29, 10 of 15 and, for three hosts, 6%. No formation energy was checked against a measurement. In r²SCAN+rVV10, and mostly in Mo and W dichalcogenides, a cell about twice as large moved formation energies and levels by 0.02 eV on average (under 1% of the mean energy or gap), though a shallow carrier's can move by 0.2. In that functional VASP repeated 49 formation energies to 0.02 eV on average (0.7% of their mean size), and 99 levels to under 0.01 eV (0.3% of the gap). In 59 cases from across this kind, a search with three times the starts found an HSE06 state that was over 0.1 eV lower (4% of a typical gap) at 10 of 195 charges, by up to 0.85 eV, though at none in a Mo or W dichalcogenide.", "definitions": "A defect counts as named while its guests stay near their sites and no other atom leaves its own by most of a bond. Other defects of the same atoms, such as swaps, weren't searched in full. Charge transition levels are thermodynamic, between the lowest shapes and spins found at each charge, and include the weakly screened energy of charging a sheet in vacuum. Of the band gaps, only the screened hybrid's and G₀W₀'s have that energy too, so a level just beyond another method's edge (a negative depth) can be inside a free sheet's gap. The screened hybrid's depths can be a few tenths of an eV too large, as its gap is mostly wider than G₀W₀'s and lacks spin–orbit coupling. A substrate or a dielectric would narrow the gap, and make donors and acceptors shallower. A carrier spreads over the cell if its mean weight on the outer half of the atoms is over 60% of that on all. A charge that is only such a carrier isn't counted, and a method that doesn't hold a charge has no value for its levels. A defect that is positive at mid-gap acts as a donor, and one that is negative as an acceptor, while a neutral one may still be a deep trap. There two charges are given where a level lies within 0.1 eV, and a neutral defect's spread carrier counts as given up. The screening length is 2π times the in-plane polarisability. One-electron levels are Kohn–Sham eigenvalues above that method's valence band, aligned by the far atoms with no charge correction. They're among the ten bands on either side of the last filled one, less those that spread over the cell. Without spin or spin–orbit coupling each holds two electrons. HSE06's solid reservoirs have r²SCAN+rVV10's cells, which are scaled to its own minimum unless they hold layers, chains or molecules. In a limit that is rich in one of the host's elements, the monolayer sets the other's, and no further compound is considered. A method in which the monolayer is unstable against its elements has no such limits. Heights count from the bent sheet, and nearest atoms are in Å from the defect's middle, with z along the normal. Moments are Hirshfeld's. A small v is a vacancy.", "notes": ["Se_Sn(+2) fits the model of its charge poorly, so its correction is less sure.", "In HSE06 the level to the charge -2 lies well inside the conduction band, and isn't listed.", "In HSE06 and the screened hybrid the charge +2 is stable over less than 0.15 eV, which is within the method's error."], "host_values": {"lattice_constants_Å": {"HSE06": [3.823], "r²SCAN+rVV10": [3.815], "rev-vdW-DF2": [3.848]}, "bonds_in_HSE06_Å": {"Sn–Se": [2.7]}, "band_gap_eV": {"HSE06": 1.52, "screened hybrid": 2.36, "r²SCAN+rVV10": 1.1, "rev-vdW-DF2": 0.71, "r²SCAN+rVV10 with spin–orbit coupling": 1.08, "G₀W₀ from r²SCAN, on HSE06's structure": 2.19}, "valence_band_from_the_vacuum_eV": {"HSE06": -6.58, "screened hybrid": -7.05, "r²SCAN+rVV10": -6.34, "rev-vdW-DF2": -6.17, "r²SCAN+rVV10 with spin–orbit coupling": -6.29}, "static_screening_length_in_r²SCAN+rVV10_Å": 57.8, "carriers_trapped_by_the_perfect_sheet": {"about": "In the same cells and methods, the sheet with no defect was searched for a pair of holes or of electrons that traps itself, from joined atoms and broken bonds, and in HSE06 for a single carrier, from a few distortions. A positive depth means that they are lower trapped than in the band, and a negative one that the state is metastable. No barrier to trapping was calculated, and none of this was checked against a measurement.", "states": [{"carriers": "two holes", "structure_in_HSE06": "Of the host's atoms, these have drawn together: Se–Se from 3.82 to 2.39 Å. Of the host's atoms, these have drawn apart: Se–Sn from 2.70 to 3.85 Å (×2). The sheet bends by 0.2 Å across the cell.", "transition": "(+2/0)", "above_the_valence_band_eV": {"HSE06": -0.08, "screened hybrid": 0.24, "r²SCAN+rVV10": -0.44}}]}, "formation_energy_eV_per_formula_unit": {"HSE06": -1.22, "r²SCAN+rVV10": -1.11, "rev-vdW-DF2": -0.81}}, "formation_energy_when_neutral_eV": {"from solid Se (P3_121) and α-Sn": {"HSE06": 2.1, "r²SCAN+rVV10": 1.95, "rev-vdW-DF2": 1.47}, "Sn-rich": {"HSE06": 2.71, "r²SCAN+rVV10": 2.51, "rev-vdW-DF2": 1.88}, "Se-rich": {"HSE06": 0.88, "r²SCAN+rVV10": 0.84, "rev-vdW-DF2": 0.66}}, "charge_with_the_Fermi_level_at_mid_gap": {"HSE06": "0", "screened hybrid": "0", "r²SCAN+rVV10": "0", "rev-vdW-DF2": "0"}, "charges_stable_within_the_gap": {"HSE06": [2, 0], "screened hybrid": [2, 0]}, "charge_transition_levels": [{"transition": "(+2/+1)", "caution": "Some of these results are doubtful; see the notes after them.", "from_the_vacuum_eV": {"HSE06": -6.34, "screened hybrid": -6.42, "r²SCAN+rVV10": -6.29, "rev-vdW-DF2": -6.29, "r²SCAN+rVV10 with spin–orbit coupling": -6.29}, "above_the_valence_band_eV": {"HSE06": 0.24, "screened hybrid": 0.62, "r²SCAN+rVV10": 0.05, "rev-vdW-DF2": -0.12, "r²SCAN+rVV10 with spin–orbit coupling": 0.0}, "below_the_conduction_band_eV": {"HSE06": 1.28, "screened hybrid": 1.74, "r²SCAN+rVV10": 1.06, "rev-vdW-DF2": 0.83, "r²SCAN+rVV10 with spin–orbit coupling": 1.07}, "notes_on_the_results": {"caution": ["At the charge +1 the carrier is lower when spread over the cell in r²SCAN+rVV10, where a higher state that holds it is counted. In HSE06 the charge +1 is never the lowest (negative U)."]}}, {"transition": "(+1/0)", "caution": "Some of these results are doubtful; see the notes after them.", "from_the_vacuum_eV": {"HSE06": -6.76, "screened hybrid": -6.98, "r²SCAN+rVV10": -7.13, "rev-vdW-DF2": -6.93, "r²SCAN+rVV10 with spin–orbit coupling": -7.11}, "above_the_valence_band_eV": {"HSE06": -0.18, "screened hybrid": 0.06, "r²SCAN+rVV10": -0.79, "rev-vdW-DF2": -0.76, "r²SCAN+rVV10 with spin–orbit coupling": -0.81}, "below_the_conduction_band_eV": {"HSE06": 1.7, "screened hybrid": 2.3, "r²SCAN+rVV10": 1.89, "rev-vdW-DF2": 1.47, "r²SCAN+rVV10 with spin–orbit coupling": 1.89}, "notes_on_the_results": {"caution": ["In HSE06 and the screened hybrid the perfect sheet's own level for trapped holes is deeper than this one or within 0.2 eV of it, so in this step the defect holds them little better, if at all. At the charge +1 the carrier is lower when spread over the cell in r²SCAN+rVV10, where a higher state that holds it is counted. In HSE06 the charge +1 is never the lowest (negative U)."]}}, {"transition": "(0/-1)", "from_the_vacuum_eV": {"HSE06": -4.56, "screened hybrid": -4.64}, "above_the_valence_band_eV": {"HSE06": 2.01, "screened hybrid": 2.41}, "below_the_conduction_band_eV": {"HSE06": -0.49, "screened hybrid": -0.05}}, {"transition": "(+2/0)", "from_the_vacuum_eV": {"HSE06": -6.55, "screened hybrid": -6.7, "r²SCAN+rVV10": -6.71, "rev-vdW-DF2": -6.61, "r²SCAN+rVV10 with spin–orbit coupling": -6.7}, "above_the_valence_band_eV": {"HSE06": 0.03, "screened hybrid": 0.34, "r²SCAN+rVV10": -0.37, "rev-vdW-DF2": -0.44, "r²SCAN+rVV10 with spin–orbit coupling": -0.41}, "below_the_conduction_band_eV": {"HSE06": 1.49, "screened hybrid": 2.02, "r²SCAN+rVV10": 1.48, "rev-vdW-DF2": 1.15, "r²SCAN+rVV10 with spin–orbit coupling": 1.48}, "notes_on_the_results": {"caution": ["In HSE06 and the screened hybrid the perfect sheet's own level for trapped holes is deeper than this one or within 0.2 eV of it, so in this step the defect holds them little better, if at all."]}}], "agreement_of_the_methods": "HSE06, r²SCAN+rVV10 and rev-vdW-DF2 agree on the sign of the formation energy from the elements, and span 0.63 eV, or 30% of the largest. HSE06, screened hybrid, r²SCAN+rVV10 and rev-vdW-DF2 agree on its charge at mid-gap. From the vacuum, the 4 functionals' (+2/+1) levels span 0.13 eV, or 9% of HSE06's gap. From the vacuum, the 4 functionals' (+1/0) levels span 0.37 eV, or 24% of HSE06's gap. From the vacuum, the 2 functionals' (0/-1) levels span 0.08 eV, or 5% of HSE06's gap. From the vacuum, the 4 functionals' (+2/0) levels span 0.16 eV, or 11% of HSE06's gap.", "states": [{"charge": 2, "method": "HSE06", "net_spin_μB": 0, "structure": "One Se lies 0.05 Å along the normal and 0.21 Å sideways from a site of Sn, with 5 Se at 2.37, 2.52, 2.60, 2.73 and 2.85 Å. From it, that site's other neighbours are 1 Se at 3.59 Å. Of the host's atoms, these have drawn together: Se–Se from 3.82 to 2.39 Å. Of the host's atoms, these have drawn apart: Se–Sn from 2.70 to 3.82 Å. The sheet bends by 0.2 Å across the cell.", "Bader_charges_e": ["Se +0.38"], "one_electron_levels_in_the_gap_eV": {"HSE06": [], "r²SCAN+rVV10 with spin–orbit coupling": []}, "charge_correction_eV": 2.16, "nearest_atoms": ["Se 0.00 0.00 0.07", "Se 1.57 0.92 -1.45", "Se -0.13 1.97 1.64", "Se 1.76 -1.22 1.55", "Se -2.10 0.94 -1.40", "Se -0.09 -2.25 -1.69", "Se -2.61 -1.76 1.80", "Sn 1.76 3.27 0.14", "Sn 3.74 -0.16 0.09", "Sn -1.97 -3.42 -0.34", "Sn -2.14 3.17 0.09", "Sn 1.75 -3.42 -0.12", "Sn -4.11 -0.10 0.05"], "next_states_found": [{"higher_by_eV": {"HSE06": 0.01}, "net_spin_μB": 0, "structure": "One Se lies 0.55 Å beyond the sheet's outer plane of atoms, bridging two atoms, with 1 Se at 2.32 Å and 1 Sn at 2.60 Å. One Se lies 0.32 Å along the normal and 0.37 Å sideways from a site of Sn, with 3 Se at 2.37 and 2.43 (×2) Å. From it, that site's other neighbours are 2 Se at 3.00 and 3.02 Å. A site of Se is empty, and around it Sn–Sn is 4.17 Å, against 3.82 Å in the perfect sheet. Those two sites are 2.70 Å apart. Of the host's atoms, these have drawn apart: Se–Sn from 2.70 to 3.50 Å. The sheet bends by 0.2 Å across the cell."}, {"higher_by_eV": {"HSE06": 0.13}, "net_spin_μB": 0, "structure": "One Se lies 0.16 Å along the normal and 0.10 Å sideways from a site of Sn, with 6 Se at 2.50 (×2), 2.66, 2.69 and 2.83 (×2) Å. Of the host's atoms, these have drawn together: Se–Se from 3.82 to 2.34 Å. Of the host's atoms, these have drawn apart: Se–Sn from 2.70 to 3.88 Å (×2). The sheet bends by 0.2 Å across the cell."}]}, {"charge": 1, "method": "HSE06", "net_spin_μB": 1, "structure": "One Se lies 0.55 Å beyond the sheet's outer plane of atoms, bridging two atoms, with 1 Se at 2.32 Å and 1 Sn at 2.60 Å. One Se lies 0.45 Å along the normal and 0.21 Å sideways from a site of Sn, with 2 Se at 2.42 Å. From it, that site's other neighbours are 3 Se at 2.91 and 3.00 (×2) Å. A site of Se is empty, and around it Sn–Sn is 4.16 Å, against 3.82 Å in the perfect sheet. Those two sites are 2.70 Å apart. Of the host's atoms, these have drawn apart: Se–Sn from 2.70 to 3.52 Å.", "largest_moments_μB": ["Se 0.51", "Se 0.30"], "Bader_charges_e": ["Se -0.27", "Se +0.21"], "one_electron_levels_in_the_gap_eV": {"HSE06": ["0.06: up, filled, 91% on Se, 9% on Sn", "0.27: up, filled, 93% on Se, 7% on Sn", "0.07: down, filled, 91% on Se, 9% on Sn", "1.42: down, empty, 80% on Se, 20% on Sn"], "r²SCAN+rVV10 with spin–orbit coupling": ["0.04 (×2): filled", "0.24: filled", "0.92: empty"]}, "charge_correction_eV": 0.56, "nearest_atoms": ["Se -1.24 -1.45 2.09", "Se 1.67 1.31 0.46", "Se -2.78 -3.17 1.87", "Se 1.56 3.39 1.68", "Se 3.46 0.19 1.64", "Sn -0.17 -2.04 -0.20", "Se -0.41 2.27 -1.47", "Se 1.61 -0.90 -1.56", "Se 3.50 2.40 -1.52", "Sn -2.56 1.37 -0.34", "Se 1.68 -3.22 1.50", "Se -4.27 0.26 1.41", "Sn 5.37 1.27 0.02", "Sn 3.45 4.56 0.06", "Se -2.39 3.35 1.48", "Sn -0.46 4.48 -0.03", "Se -2.33 -1.01 -1.53", "Sn -4.36 -2.04 -0.02", "Sn 3.48 -2.12 -0.11"], "next_states_found": [{"higher_by_eV": {"HSE06": 0.44}, "net_spin_μB": 1, "structure": "One Se lies 0.05 Å along the normal and 0.20 Å sideways from a site of Sn, with 5 Se at 2.37, 2.52, 2.61, 2.72 and 2.84 Å. From it, that site's other neighbours are 1 Se at 3.59 Å. Of the host's atoms, these have drawn together: Se–Se from 3.82 to 2.39 Å. Of the host's atoms, these have drawn apart: Se–Sn from 2.70 to 3.81 Å. The sheet bends by 0.2 Å across the cell."}]}, {"charge": 0, "method": "HSE06", "net_spin_μB": 0, "structure": "One Se lies on a site of Sn, with 6 Se at 2.65 (×2), 2.66 (×3) and 2.68 Å.", "Bader_charges_e": ["Se +0.48"], "one_electron_levels_in_the_gap_eV": {"HSE06": [], "r²SCAN+rVV10 with spin–orbit coupling": []}, "nearest_atoms": ["Se 0.00 0.00 0.00", "Se 0.00 -2.15 -1.54", "Se 1.86 1.08 -1.55", "Se -1.87 1.08 -1.55", "Se 1.87 -1.08 1.56", "Se -1.88 -1.08 1.56", "Se 0.00 2.18 1.56", "Sn -1.90 3.30 0.01", "Sn 1.90 -3.29 0.01", "Sn 1.89 3.30 0.01", "Sn 3.80 0.00 0.01", "Sn -1.91 -3.29 0.01", "Sn -3.80 0.00 0.01"], "next_states_found": [{"higher_by_eV": {"HSE06": 0.85}, "net_spin_μB": 0, "structure": "One Se lies 0.55 Å beyond the sheet's outer plane of atoms, bridging two atoms, with 1 Se at 2.32 Å and 1 Sn at 2.59 Å. One Se lies 0.59 Å along the normal and 0.06 Å sideways from a site of Sn, with 2 Se at 2.41 Å. From it, that site's other neighbours are 3 Se at 3.02 (×2) and 3.40 Å. A site of Se is empty, and around it Sn–Sn is 4.16 Å, against 3.82 Å in the perfect sheet. Those two sites are 2.70 Å apart. Of the host's atoms, these have drawn apart: Se–Sn from 2.70 to 3.55 Å. The sheet bends by 0.2 Å across the cell."}]}, {"charge": -1, "method": "HSE06", "net_spin_μB": 1, "structure": "One Se lies on a site of Sn, with 4 Se at 2.63 Å. From it, that site's other neighbours are 2 Se at 3.04 and 3.06 Å.", "largest_moments_μB": ["Se 0.34", "Se 0.26", "Se 0.25"], "Bader_charges_e": ["Se +0.35"], "one_electron_levels_in_the_gap_eV": {"HSE06": ["0.97: up, filled, 92% on Se, 8% on Sn", "0.25: down, filled, 94% on Se, 6% on Sn"]}, "charge_correction_eV": 0.55, "nearest_atoms": ["Se 0.00 0.00 0.00", "Se 1.83 1.15 -1.48", "Se -1.84 1.15 -1.49", "Se 1.84 -1.15 1.49", "Se -1.84 -1.15 1.49", "Se 0.00 -2.48 -1.76", "Se 0.00 2.49 1.78", "Sn 3.75 0.00 0.00", "Sn -3.75 0.00 0.00", "Sn -1.87 3.32 0.12", "Sn 1.87 -3.31 -0.11", "Sn 1.86 3.32 0.12", "Sn -1.87 -3.31 -0.11"]}], "lowest_neutral_shapes_of_the_search": [{"method": "r²SCAN+rVV10, roughly, in the small cell", "above_the_lowest_eV": 0.0, "net_spin_μB": 0, "structure": "One Se lies on a site of Sn, with 6 Se at 2.68 Å."}, {"method": "r²SCAN+rVV10, roughly, in the small cell", "above_the_lowest_eV": 1.26, "net_spin_μB": 0, "structure": "One Se lies 0.52 Å beyond the sheet's outer plane of atoms, bridging two atoms, with 1 Se at 2.35 Å and 1 Sn at 2.59 Å. One Se lies 0.51 Å along the normal and 0.05 Å sideways from a site of Sn, with 3 Se at 2.47, 2.51 and 2.85 Å. From it, that site's other neighbours are 2 Se at 2.91 and 3.37 Å. A site of Se is empty, and around it Sn–Sn is 4.10 Å, against 3.82 Å in the perfect sheet. Those two sites are 2.70 Å apart. Of the host's atoms, these have drawn apart: Se–Sn from 2.71 to 3.49 Å."}], "run_times": ["r²SCAN+rVV10 single point in our DFT code (36 atoms): 18 s on 4 vCPUs (AMD EPYC).", "r²SCAN+rVV10 rough relaxations of the search, up to eight in turn, in our DFT code, 16 runs (36 atoms): 34 to 921 s each on 4 vCPUs (AMD EPYC, Intel Xeon).", "relaxations with a learned potential, and not DFT (36 atoms): 7 s on one shared H100.", "relaxations with the learned potential PET-MAD, and not DFT (36 atoms): 56 s on 16 vCPUs (Intel Xeon).", "r²SCAN+rVV10 single point in our DFT code, 6 runs (108 atoms): 45 to 141 s each on 16 vCPUs (AMD EPYC).", "r²SCAN+rVV10 relaxation in our DFT code, 12 runs (108 atoms): 89 to 643 s each on 16 vCPUs (AMD EPYC, AMD EPYC 9755).", "HSE06 single point in our DFT code (108 atoms): 14 s on one H200.", "HSE06 relaxation in our DFT code, 10 runs (108 atoms): 210 to 1,216 s each on 16 vCPUs (AMD EPYC, Intel Xeon).", "HSE06 relaxation in our DFT code, 5 runs (108 atoms): 13 to 23 s each on one H200.", "HSE06 search for a lower electronic state in our DFT code, in which at least one calculation stopped for want of memory, 3 runs (108 atoms): 1,083 to 4,445 s each on 16 vCPUs (AMD EPYC, Intel Xeon).", "HSE06 search for a lower electronic state in our DFT code, 3 runs (108 atoms): 588 to 1,080 s each on 60 vCPUs (AMD EPYC, Intel Xeon).", "r²SCAN+rVV10 search for a lower electronic state in our DFT code, 5 runs (108 atoms): 140 to 1,292 s each on 16 vCPUs (AMD EPYC, Intel Xeon).", "screened hybrid single point in our DFT code (108 atoms): 36 s on one H200.", "screened hybrid single point with a search for a lower electronic state in our DFT code, 2 runs (108 atoms): 2,194 to 2,593 s each on 32 vCPUs (Intel Xeon).", "rev-vdW-DF2 single point in our DFT code (108 atoms): 47 s on 16 vCPUs (AMD EPYC).", "rev-vdW-DF2 relaxation with a search for a lower electronic state in our DFT code, 5 runs (108 atoms): 114 to 317 s each on 16 vCPUs (AMD EPYC, Intel Xeon).", "r²SCAN+rVV10 spin–orbit single point in our DFT code (108 atoms): 14 s on one H200.", "r²SCAN+rVV10 spin–orbit single point with a search for a lower electronic state in our DFT code, 2 runs (108 atoms): 107 to 109 s each on 32 vCPUs (AMD EPYC).", "HSE06 search for a lower electronic state in our DFT code, 2 runs (108 atoms): 33 to 47 s each on one H200.", "screened hybrid single point with a search for a lower electronic state in our DFT code, 2 runs (108 atoms): 46 to 111 s each on one H200.", "r²SCAN+rVV10 spin–orbit single point with a search for a lower electronic state in our DFT code, 2 runs (108 atoms): 22 to 32 s each on one H200.", "HSE06 search for a lower electronic state in our DFT code (108 atoms): 1,127 s on 16 vCPUs (AMD EPYC).", "screened hybrid single point with a search for a lower electronic state in our DFT code, in which at least one calculation stopped for want of memory (108 atoms): 3,031 s on 16 vCPUs (Intel Xeon).", "screened hybrid single point with a search for a lower electronic state in our DFT code (108 atoms): 2,849 s on 60 vCPUs (Intel Xeon)."]}